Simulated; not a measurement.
{"formula": "Sr2TaN3", "space_group": "Cmc2_1", "property": "point defect", "of": {"defect": "La on Sr's site"}, "method": {"name": "HSE06 supercell at one k-point, with the atoms held where r²SCAN left them after a search in PBEsol, and corrected for its size", "program": "VASP 6.6.1, with our DFT code for the band gap and the permittivities, and pydefect 0.10.1 for the correction"}, "notes": ["Charges from +1 to −1 were calculated, in a supercell of 72 atoms whose images lie 11.2 Å apart. There, at one mean-value k-point, away from Γ, VASP relaxed eleven defect structures with PBEsol, and then, with r²SCAN, the best at each charge that the defect held. A relaxation stops, often at its first step in the second functional, once it is predicted to gain under 4 meV more in the first or 8 meV in the second, and that gain is counted. One that runs out of steps may have up to 50 meV left. The size correction (after Kumagai and Oba) uses a static permittivity of 9.3 to 12.9 by axis.", "Only the nearest neighbours are listed, so longer bonds may be left out.", "The remaining notes are on the crystal's structure and ground state.", "The gap in r²SCAN is typically 20 to 30% too narrow, by our tests."], "caution": "Some of these results are doubtful; see the notes after them.", "values": {"host_band_gap_eV": 3.29, "stable_charges": [1, 0], "transition_levels": [{"charges": "+1/0", "above_valence_band_eV": null, "below_conduction_band_eV": null}]}, "structure": {"cell": {"a": 11.783, "b": 6.869, "c": 5.579}, "sites": [["Sr", "8b", 0.1612, 0.1703, 0], ["Ta", "4a", 0, 0.345, 0.4732], ["N", "4a", 0, 0.3933, 0.1271], ["N", "8b", 0.1366, 0.198, 0.5318]], "relaxed_in": "r²SCAN", "starting_structure": "a guess, made by putting other elements into another crystal's structure, and relaxing or resizing it with learned potentials"}, "ground_state": {"method": "r²SCAN", "program": "our DFT code", "energy_above_hull_meV_per_atom": 0, "magnetic_order": "none"}, "notes_on_the_results": {"notes": ["VASP then ran HSE06 on three of the defect's structures and on the perfect cell, with the atoms held. Those are the states that were stable in r²SCAN or might become so, with any other spin that lay lowest in PBEsol but that neither of the two could hold, and the hybrid hasn't tested any other charge. The valence-band top is the perfect cell's highest level, moved by r²SCAN's step from its k-point to the true top, and the gap of 3.3 eV is HSE06's by our DFT code. These values leave out spin–orbit coupling, which hardly changes the ground state's gap.", "A carrier that is widely spread in r²SCAN isn't shown to be localised in the hybrid. In so small a cell its exchange with itself and the size correction then make its level too deep, so that isn't settled.", "As the Fermi level rises through the gap, the defect's charge goes from +1 to 0. (+1/0) isn't settled, and came out 3.24 eV above the valence-band top and 0.05 eV below the conduction-band bottom. No negative state was found to be stable in the gap (though the crossing (0/−1) lies only 0.11 eV inside the conduction band).", "Counting from the valence-band top, the study from r²SCAN's energies, in the same gap, has (+1/0) not settled.", "At a charge of +1, it has 5 N at 2.43 to 2.87 Å, where Sr had 5 N at 2.54 to 2.99 Å. At a charge of 0, with one unpaired electron and 46% of the atoms' spin on one La and two Ta, it has 5 N at 2.44 to 2.86 Å, where Sr had 5 N at 2.54 to 2.99 Å.", "At a charge of 0 the structure wasn't relaxed in the hybrid, and may spread the electron too far in so polar a crystal, so its level may be deeper.", "Where La has a partly filled d or f shell, its levels are less sure, since its structures and spins come from semilocal functionals, and a hybrid too can misplace such a shell. At a charge of −1 the extra electrons spread widely from each of the search's usual starting structures that settled in PBEsol, whose conduction band lies too low. So four distorted starting structures were relaxed again at a k-point where that band lies 0.42 eV higher. The lowest structure that kept those electrons localised was relaxed in r²SCAN at the usual k-point, and kept them there too.", "HSE06 often makes so wide a gap too narrow, by a few tenths of an eV or, in the widest, by over 2 eV, so levels may lie further from one edge or both than is given, and one just inside the true gap may be missed."], "on_the_method": {"known_error": "Twenty donors' levels were 0.13 eV from measured ones on average, but the eight deeper than 0.1 eV were 0.3 off and the worst 1.2."}}, "run_times": {"this_property": ["Our DFT code, r²SCAN single point (12 atoms, 48 k-points): 14 s on 4 vCPUs (Intel Xeon).", "Our DFT code, HSE06 single point (12 atoms, 48 k-points): 53 s on 16 vCPUs (Intel Xeon).", "Our DFT code, r²SCAN single point with band energies (12 atoms, 90 k-points, bands at 4 k-points): 20 s on 4 vCPUs (Intel Xeon).", "Our DFT code, r²SCAN DFPT Γ-point phonons, permittivity and Born charges with their ground state (12 atoms, 72 k-points, further k-points of its own for the field's response): 28 s on 16 vCPUs (AMD EPYC).", "pydefect, finite-size charge corrections, 21 runs: 2 to 4 s each on 4 vCPUs, summing to 59 s.", "Its runs, timed or not, include those on the perfect crystal, and the semilocal search for the defect's structures."]}}